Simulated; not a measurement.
{"material": "amorphous Sc₀.₅Si₀.₅O₁.₅N₀.₁₇ on GaN", "family": "amorphous insulators on GaN and silicon carbide", "design": {"channel": "GaN", "host": "Sc", "guest": "Si", "share": 0.5, "nitrogen": 0.1}, "what": "one periodic stack of amorphous Sc₀.₅Si₀.₅O₁.₅N₀.₁₇ and GaN(0001), with two interfaces", "formula": "Ga120Sc22H18N128O74Si22", "method": "Quenched from the melt with the learned potential PET-MAD, and partly relaxed in r²SCAN with the channel's inner planes held. The barriers use this stack's line-up, HSE06 edges for the channel, and dielectric-dependent PBE0 edges for the vibrating glass. The channel is two mirrored halves, whose backs are capped with hydrogen and face each other across a gap.", "check_against_measurements": {"summary": "Barriers for holes were compared with 18 photoemission values from three groups, mostly of simple oxides on GaN. A change of insulator within one group's values was 0.63 eV off, against 1.03 eV for predicting no change, but among the metal oxides alone it was hardly better than predicting no change. Barriers for electrons failed the same check (1.6 eV off, no better than no change), and oxynitrides, the interface's own dipole and the other properties are unchecked.", "properties": {"barrier for holes": {"bar": "missed, with an error in a change of 0.63 eV, where 0.5 was allowed and predicting no change gives 1.03", "least_change_taken_as_resolved": "0.65 eV"}}, "failed": {"barrier for electrons": "an error in a change of 1.63 eV, against a bar of 0.50 and 1.60 for predicting no change"}}, "known_limit": "Against 12 measured cases on GaN and SiC, ten of this method's conduction edges were within about 0.8 eV, as often high as low. MgO's was about 3 eV too low, and that of an oxide of Al and Ti 1.5 eV too high. So a change in the barrier for electrons between insulators was no better than predicting none.", "caveats": ["By our own rule, a cell is partly crystallised if its cations' strongest Bragg peak is over half a perfect crystal's. Glassy ones have 0.15 to 0.4 of it, and some lie between.", "The hybrid's gaps of these glasses can miss those of real films by about 2 eV either way. Silica's is 9.9 eV against a measured 8.9 (Afanas'ev and Stesmans, 2000), and MgO's barriers on GaN are 2.3 eV for holes and 0.1 for electrons, against a measured 1.2 and 2.8 (Supardan and colleagues, 2019)."], "against_photoemission": "This very pair wasn't compared. In the check's SiO₂ on GaN, the barrier for holes is within 0.1 eV of the median of 2 series of measurements (whose values span 1.2 eV). Nitrogen moves the valence edge, and this design may miss by another amount.", "quench_ps": 13.8, "partly_crystallised": false, "strongest_bragg_peak_of_the_cations": 0.22, "barriers_ev": {"electrons": 2.854, "holes": 0.573}, "r2scan_gap_at_one_k_point_ev": 1.655, "largest_force_left_ev_angstrom": 0.066, "structure_from_learned_potential": {"lattice_angstrom": [[9.567, 5.524, 0.0], [-9.567, 5.524, 0.0], [0.0, 0.0, 46.027]], "sites_fractional": [["Ga", 0.0051, 0.4983, 0.6085], ["Ga", 0.1637, 0.8293, 0.6087], ["Ga", 0.9997, 0.9952, 0.6064], ["Ga", 0.165, 0.3266, 0.6105], ["Ga", 0.3338, 0.6694, 0.6089], ["Ga", 0.3355, 0.1648, 0.6075], ["Ga", 0.4882, 0.4951, 0.6112], ["Ga", 0.6697, 0.8343, 0.6119], ["Ga", 0.4983, 0.9968, 0.6026], ["Ga", 0.6679, 0.3385, 0.612], ["Ga", 0.8334, 0.6606, 0.6116], ["Ga", 0.8351, 0.1649, 0.6064], ["N", 0.1673, 0.6667, 0.5943], ["N", 0.331, 0.9942, 0.5943], ["N", 0.1672, 0.1633, 0.5945], ["N", 0.326, 0.4965, 0.5953], ["N", 0.5067, 0.8349, 0.5947], ["N", 0.5038, 0.3378, 0.5961], ["N", 0.6636, 0.6625, 0.5987], ["N", 0.8315, 0.996, 0.5946], ["N", 0.6657, 0.1689, 0.5972], ["N", 0.836, 0.4979, 0.596], ["N", 0.9953, 0.8269, 0.5953], ["N", 0.0023, 0.3307, 0.5945], ["Ga", 0.1669, 0.6665, 0.5527], ["Ga", 0.3314, 0.9989, 0.5519], ["Ga", 0.1667, 0.1672, 0.5526], ["Ga", 0.3321, 0.4989, 0.5533], ["Ga", 0.5011, 0.8318, 0.5523], ["Ga", 0.5015, 0.3353, 0.5536], ["Ga", 0.6662, 0.6659, 0.5547], ["Ga", 0.8323, 0.9984, 0.5526], ["Ga", 0.6678, 0.1691, 0.5527], ["Ga", 0.834, 0.5003, 0.5536], ["Ga", 0.9988, 0.8315, 0.5529], ["Ga", 0.0019, 0.3341, 0.5526], ["N", 0.0, 0.5, 0.5393], ["N", 0.1667, 0.8333, 0.5393], ["N", 0.0, 0.0, 0.5393], ["N", 0.1667, 0.3333, 0.5393], ["N", 0.3333, 0.6667, 0.5393], ["N", 0.3333, 0.1667, 0.5393], ["N", 0.5, 0.5, 0.5393], ["N", 0.6667, 0.8333, 0.5393], ["N", 0.5, 0.0, 0.5393], ["N", 0.6667, 0.3333, 0.5393], ["N", 0.8333, 0.6667, 0.5393], ["N", 0.8333, 0.1667, 0.5393], ["Ga", 0.0, 0.5, 0.4967], ["Ga", 0.1667, 0.8333, 0.4967], ["Ga", 0.0, 0.0, 0.4967], ["Ga", 0.1667, 0.3333, 0.4967], ["Ga", 0.3333, 0.6667, 0.4967], ["Ga", 0.3333, 0.1667, 0.4967], ["Ga", 0.5, 0.5, 0.4967], ["Ga", 0.6667, 0.8333, 0.4967], ["Ga", 0.5, 0.0, 0.4967], ["Ga", 0.6667, 0.3333, 0.4967], ["Ga", 0.8333, 0.6667, 0.4967], ["Ga", 0.8333, 0.1667, 0.4967], ["N", 0.1667, 0.6667, 0.4828], ["N", 0.3333, 1.0, 0.4828], ["N", 0.1667, 0.1667, 0.4828], ["N", 0.3333, 0.5, 0.4828], ["N", 0.5, 0.8333, 0.4828], ["N", 0.5, 0.3333, 0.4828], ["N", 0.6667, 0.6667, 0.4828], ["N", 0.8333, 1.0, 0.4828], ["N", 0.6667, 0.1667, 0.4828], ["N", 0.8333, 0.5, 0.4828], ["N", 0.0, 0.8333, 0.4828], ["N", 1.0, 0.3333, 0.4828], ["Ga", 0.1667, 0.6667, 0.4403], ["Ga", 0.3333, 1.0, 0.4403], ["Ga", 0.1667, 0.1667, 0.4403], ["Ga", 0.3333, 0.5, 0.4403], ["Ga", 0.5, 0.8333, 0.4403], ["Ga", 0.5, 0.3333, 0.4403], ["Ga", 0.6667, 0.6667, 0.4403], ["Ga", 0.8333, 1.0, 0.4403], ["Ga", 0.6667, 0.1667, 0.4403], ["Ga", 0.8333, 0.5, 0.4403], ["Ga", 0.0, 0.8333, 0.4403], ["Ga", 1.0, 0.3333, 0.4403], ["N", 0.0, 0.5, 0.4264], ["N", 0.1667, 0.8333, 0.4264], ["N", 0.0, 0.0, 0.4264], ["N", 0.1667, 0.3333, 0.4264], ["N", 0.3333, 0.6667, 0.4264], ["N", 0.3333, 0.1667, 0.4264], ["N", 0.5, 0.5, 0.4264], ["N", 0.6667, 0.8333, 0.4264], ["N", 0.5, 0.0, 0.4264], ["N", 0.6667, 0.3333, 0.4264], ["N", 0.8333, 0.6667, 0.4264], ["N", 0.8333, 0.1667, 0.4264], ["Ga", 0.0, 0.5, 0.3839], ["Ga", 0.1667, 0.8333, 0.3839], ["Ga", 0.0, 0.0, 0.3839], ["Ga", 0.1667, 0.3333, 0.3839], ["Ga", 0.3333, 0.6667, 0.3839], ["Ga", 0.3333, 0.1667, 0.3839], ["Ga", 0.5, 0.5, 0.3839], ["Ga", 0.6667, 0.8333, 0.3839], ["Ga", 0.5, 0.0, 0.3839], ["Ga", 0.6667, 0.3333, 0.3839], ["Ga", 0.8333, 0.6667, 0.3839], ["Ga", 0.8333, 0.1667, 0.3839], ["N", 0.1667, 0.6667, 0.37], ["N", 0.3333, 1.0, 0.37], ["N", 0.1667, 0.1667, 0.37], ["N", 0.3333, 0.5, 0.37], ["N", 0.5, 0.8333, 0.37], ["N", 0.5, 0.3333, 0.37], ["N", 0.6667, 0.6667, 0.37], ["N", 0.8333, 1.0, 0.37], ["N", 0.6667, 0.1667, 0.37], ["N", 0.8333, 0.5, 0.37], ["N", 0.0, 0.8333, 0.37], ["N", 1.0, 0.3333, 0.37], ["H", 0.3333, 1.0, 0.3478], ["H", 0.1667, 0.1667, 0.3478], ["H", 0.3333, 0.5, 0.3478], ["H", 0.5, 0.8333, 0.3478], ["H", 0.6667, 0.6667, 0.3478], ["H", 0.6667, 0.1667, 0.3478], ["H", 0.8333, 0.5, 0.3478], ["H", 0.0, 0.8333, 0.3478], ["H", 1.0, 0.3333, 0.3478], ["Ga", 0.0081, 0.5026, 0.0002], ["Ga", 0.1674, 0.8336, 0.0038], ["Ga", 0.0047, 0.0005, 0.9998], ["Ga", 0.1722, 0.3385, 0.9986], ["Ga", 0.338, 0.6693, 0.0006], ["Ga", 0.3363, 0.1706, 0.9976], ["Ga", 0.5068, 0.499, 0.0008], ["Ga", 0.6693, 0.8362, 0.0073], ["Ga", 0.4973, 0.0022, 0.0004], ["Ga", 0.6694, 0.3292, 0.9971], ["Ga", 0.8392, 0.6696, 0.0001], ["Ga", 0.8345, 0.1681, 0.9991], ["N", 0.1702, 0.6683, 0.0159], ["N", 0.332, 0.0049, 0.0147], ["N", 0.1697, 0.171, 0.0123], ["N", 0.3399, 0.5008, 0.014], ["N", 0.5034, 0.8378, 0.0146], ["N", 0.5059, 0.3316, 0.0136], ["N", 0.6715, 0.6691, 0.014], ["N", 0.8381, 0.0026, 0.0135], ["N", 0.667, 0.1652, 0.0138], ["N", 0.8352, 0.4989, 0.0117], ["N", 0.9996, 0.8336, 0.0157], ["N", 0.0034, 0.3318, 0.0136], ["Ga", 0.1667, 0.6664, 0.0573], ["Ga", 0.3333, 0.0017, 0.0567], ["Ga", 0.1682, 0.1681, 0.0555], ["Ga", 0.3337, 0.4995, 0.0563], ["Ga", 0.4985, 0.8339, 0.0574], ["Ga", 0.5008, 0.3318, 0.0559], ["Ga", 0.6672, 0.6652, 0.0573], ["Ga", 0.8361, 0.0026, 0.0569], ["Ga", 0.6668, 0.167, 0.056], ["Ga", 0.8332, 0.4989, 0.0555], ["Ga", 0.9997, 0.8333, 0.0572], ["Ga", 0.001, 0.3331, 0.056], ["N", 0.0, 0.5, 0.0703], ["N", 0.1667, 0.8333, 0.0703], ["N", 0.0, 0.0, 0.0703], ["N", 0.1667, 0.3333, 0.0703], ["N", 0.3333, 0.6667, 0.0703], ["N", 0.3333, 0.1667, 0.0703], ["N", 0.5, 0.5, 0.0703], ["N", 0.6667, 0.8333, 0.0703], ["N", 0.5, 0.0, 0.0703], ["N", 0.6667, 0.3333, 0.0703], ["N", 0.8333, 0.6667, 0.0703], ["N", 0.8333, 0.1667, 0.0703], ["Ga", 0.0, 0.5, 0.1129], ["Ga", 0.1667, 0.8333, 0.1129], ["Ga", 0.0, 0.0, 0.1129], ["Ga", 0.1667, 0.3333, 0.1129], ["Ga", 0.3333, 0.6667, 0.1129], ["Ga", 0.3333, 0.1667, 0.1129], ["Ga", 0.5, 0.5, 0.1129], ["Ga", 0.6667, 0.8333, 0.1129], ["Ga", 0.5, 0.0, 0.1129], ["Ga", 0.6667, 0.3333, 0.1129], ["Ga", 0.8333, 0.6667, 0.1129], ["Ga", 0.8333, 0.1667, 0.1129], ["N", 0.1667, 0.6667, 0.1268], ["N", 0.3333, 1.0, 0.1268], ["N", 0.1667, 0.1667, 0.1268], ["N", 0.3333, 0.5, 0.1268], ["N", 0.5, 0.8333, 0.1268], ["N", 0.5, 0.3333, 0.1268], ["N", 0.6667, 0.6667, 0.1268], ["N", 0.8333, 1.0, 0.1268], ["N", 0.6667, 0.1667, 0.1268], ["N", 0.8333, 0.5, 0.1268], ["N", 0.0, 0.8333, 0.1268], ["N", 1.0, 0.3333, 0.1268], ["Ga", 0.1667, 0.6667, 0.1693], ["Ga", 0.3333, 1.0, 0.1693], ["Ga", 0.1667, 0.1667, 0.1693], ["Ga", 0.3333, 0.5, 0.1693], ["Ga", 0.5, 0.8333, 0.1693], ["Ga", 0.5, 0.3333, 0.1693], ["Ga", 0.6667, 0.6667, 0.1693], ["Ga", 0.8333, 1.0, 0.1693], ["Ga", 0.6667, 0.1667, 0.1693], ["Ga", 0.8333, 0.5, 0.1693], ["Ga", 0.0, 0.8333, 0.1693], ["Ga", 1.0, 0.3333, 0.1693], ["N", 0.0, 0.5, 0.1832], ["N", 0.1667, 0.8333, 0.1832], ["N", 0.0, 0.0, 0.1832], ["N", 0.1667, 0.3333, 0.1832], ["N", 0.3333, 0.6667, 0.1832], ["N", 0.3333, 0.1667, 0.1832], ["N", 0.5, 0.5, 0.1832], ["N", 0.6667, 0.8333, 0.1832], ["N", 0.5, 0.0, 0.1832], ["N", 0.6667, 0.3333, 0.1832], ["N", 0.8333, 0.6667, 0.1832], ["N", 0.8333, 0.1667, 0.1832], ["Ga", 0.0, 0.5, 0.2257], ["Ga", 0.1667, 0.8333, 0.2257], ["Ga", 0.0, 0.0, 0.2257], ["Ga", 0.1667, 0.3333, 0.2257], ["Ga", 0.3333, 0.6667, 0.2257], ["Ga", 0.3333, 0.1667, 0.2257], ["Ga", 0.5, 0.5, 0.2257], ["Ga", 0.6667, 0.8333, 0.2257], ["Ga", 0.5, 0.0, 0.2257], ["Ga", 0.6667, 0.3333, 0.2257], ["Ga", 0.8333, 0.6667, 0.2257], ["Ga", 0.8333, 0.1667, 0.2257], ["N", 0.1667, 0.6667, 0.2396], ["N", 0.3333, 1.0, 0.2396], ["N", 0.1667, 0.1667, 0.2396], ["N", 0.3333, 0.5, 0.2396], ["N", 0.5, 0.8333, 0.2396], ["N", 0.5, 0.3333, 0.2396], ["N", 0.6667, 0.6667, 0.2396], ["N", 0.8333, 1.0, 0.2396], ["N", 0.6667, 0.1667, 0.2396], ["N", 0.8333, 0.5, 0.2396], ["N", 0.0, 0.8333, 0.2396], ["N", 1.0, 0.3333, 0.2396], ["H", 0.3333, 1.0, 0.2618], ["H", 0.1667, 0.1667, 0.2618], ["H", 0.3333, 0.5, 0.2618], ["H", 0.5, 0.8333, 0.2618], ["H", 0.6667, 0.6667, 0.2618], ["H", 0.6667, 0.1667, 0.2618], ["H", 0.8333, 0.5, 0.2618], ["H", 0.0, 0.8333, 0.2618], ["H", 1.0, 0.3333, 0.2618], ["O", 0.9852, 0.9904, 0.6473], ["O", 0.8122, 0.2045, 0.7567], ["N", 0.6405, 0.1321, 0.9128], ["O", 0.142, 0.8223, 0.9634], ["O", 0.6555, 0.8929, 0.7111], ["Si", 0.5094, 0.5242, 0.7839], ["Si", 0.6646, 0.0907, 0.8388], ["Sc", 0.3031, 0.8186, 0.941], ["O", 0.2961, 0.3514, 0.7127], ["O", 0.8699, 0.1701, 0.6458], ["O", 0.146, 0.1562, 0.8558], ["O", 0.4469, 0.9886, 0.9621], ["Sc", 0.7416, 0.0489, 0.7858], ["Si", 0.726, 0.5165, 0.829], ["N", 0.0426, 0.7207, 0.7996], ["O", 0.0444, 0.4967, 0.9619], ["O", 0.3486, 0.1038, 0.7595], ["Sc", 0.4847, 0.7179, 0.7497], ["O", 0.8248, 0.4571, 0.8141], ["O", 0.2762, 0.5377, 0.7457], ["O", 0.8895, 0.4919, 0.6924], ["O", 0.5077, 0.5746, 0.9123], ["Si", 0.2877, 0.1829, 0.7791], ["O", 0.8902, 0.3476, 0.9174], ["O", 0.4934, 0.0322, 0.7237], ["O", 0.28, 0.124, 0.8114], ["O", 0.3854, 0.385, 0.8569], ["O", 0.8028, 0.548, 0.8996], ["O", 0.9586, 0.9159, 0.8013], ["O", 0.042, 0.5672, 0.872], ["Sc", 0.8564, 0.3927, 0.739], ["Si", 0.9842, 0.5464, 0.8017], ["Sc", 0.2174, 0.4945, 0.7902], ["O", 0.1295, 0.773, 0.7044], ["Sc", 0.5088, 0.4002, 0.7275], ["O", 0.1402, 0.8097, 0.648], ["O", 0.67, 0.5161, 0.6982], ["Sc", 0.2896, 0.9764, 0.7219], ["Si", 0.1777, 0.5494, 0.8788], ["O", 0.8217, 0.8038, 0.6945], ["Si", 0.9823, 0.1275, 0.6596], ["O", 0.7097, 0.9759, 0.8268], ["Sc", 0.0713, 0.7183, 0.7526], ["O", 0.383, 0.9461, 0.9068], ["Si", 0.5928, 0.7244, 0.8949], ["O", 0.638, 0.3163, 0.7402], ["Sc", 0.9161, 0.3366, 0.6765], ["O", 0.3064, 0.6793, 0.8614], ["O", 0.0443, 0.8403, 0.9147], ["Si", 0.2193, 0.3233, 0.8487], ["Sc", 0.2972, 0.2212, 0.6767], ["O", 0.1111, 0.5439, 0.8194], ["Si", 0.2099, 0.4365, 0.7175], ["O", 0.8571, 0.9894, 0.758], ["Sc", 0.4322, 0.9764, 0.78], ["Si", 0.0144, 0.8402, 0.9484], ["O", 0.1751, 0.0344, 0.6948], ["Si", 0.98, 0.8043, 0.8211], ["O", 0.997, 0.8598, 0.7472], ["O", 0.6738, 0.2946, 0.9565], ["N", 0.437, 0.6214, 0.7948], ["O", 0.4175, 0.4753, 0.6496], ["Sc", 0.171, 0.668, 0.6701], ["O", 0.8615, 0.6997, 0.9592], ["O", 0.3628, 0.8449, 0.8137], ["O", 0.8434, 0.646, 0.6523], ["Si", 0.3976, 0.5961, 0.6666], ["Sc", 0.6964, 0.584, 0.9289], ["O", 0.546, 0.4931, 0.9619], ["Sc", 0.8433, 0.397, 0.8811], ["O", 0.1369, 0.261, 0.6508], ["O", 0.5409, 0.9819, 0.8613], ["O", 0.3581, 0.1589, 0.6452], ["N", 0.5853, 0.5964, 0.7507], ["O", 0.1295, 0.1309, 0.7671], ["Sc", 0.0298, 0.8573, 0.6778], ["N", 0.8378, 0.6819, 0.8398], ["O", 0.7791, 0.2309, 0.8538], ["Si", 0.7667, 0.2319, 0.9371], ["O", 0.7054, 0.3688, 0.6516], ["Sc", 0.7831, 0.6862, 0.7319], ["O", 0.6892, 0.8591, 0.6515], ["O", 0.7334, 0.2163, 0.7016], ["O", 0.4809, 0.3139, 0.9051], ["O", 0.2613, 0.5412, 0.6891], ["O", 0.5743, 0.7105, 0.8606], ["Si", 0.9895, 0.9752, 0.7681], ["Sc", 0.1959, 0.7506, 0.8374], ["Si", 0.1901, 0.5226, 0.9484], ["O", 0.9482, 0.1268, 0.6931], ["O", 0.2019, 0.5627, 0.9138], ["O", 0.0403, 0.3772, 0.7151], ["O", 0.3949, 0.3535, 0.773], ["Sc", 0.4767, 0.1451, 0.9328], ["O", 0.6141, 0.5064, 0.8054], ["Sc", 0.3853, 0.3843, 0.9361], ["O", 0.0366, 0.4893, 0.6476], ["Si", 0.7704, 0.5056, 0.6733], ["O", 0.8168, 0.1553, 0.96], ["O", 0.7539, 0.7622, 0.904], ["Si", 0.5833, 0.1941, 0.7152], ["Si", 0.6804, 0.8098, 0.6847], ["O", 0.0146, 0.9762, 0.9609], ["O", 0.2104, 0.3847, 0.9565], ["O", 0.8661, 0.5803, 0.7449], ["Si", 0.4717, 0.3122, 0.8693], ["O", 0.6064, 0.1131, 0.8072], ["N", 0.113, 0.8933, 0.8468], ["Si", 0.5403, 0.9778, 0.897], ["O", 0.2781, 0.8362, 0.7533], ["O", 0.1995, 0.3441, 0.8148], ["Sc", 0.9101, 0.7418, 0.8828], ["O", 0.5596, 0.8456, 0.9069], ["Si", 0.2228, 0.0698, 0.8449], ["Sc", 0.4954, 0.7742, 0.8314], ["O", 0.5651, 0.9031, 0.7689], ["O", 0.0187, 0.5008, 0.7698], ["O", 0.5307, 0.6622, 0.6889], ["N", 0.356, 0.7018, 0.6483], ["O", 0.4653, 0.2266, 0.7002], ["O", 0.631, 0.3971, 0.8545], ["N", 0.3296, 0.6706, 0.9609], ["Sc", 0.8036, 0.081, 0.7232], ["O", 0.3558, 0.2058, 0.9576], ["O", 0.3768, 0.144, 0.8616], ["O", 0.1596, 0.3985, 0.8698]]}, "structure_after_r2scan": {"lattice_angstrom": [[9.567, 5.524, 0.0], [-9.567, 5.524, 0.0], [0.0, 0.0, 46.027]], "sites_fractional": [["Ga", 0.0024, 0.4994, 0.6083], ["Ga", 0.1596, 0.8293, 0.6102], ["Ga", 0.9992, 0.9965, 0.6067], ["Ga", 0.1644, 0.3278, 0.61], ["Ga", 0.3304, 0.6714, 0.6103], ["Ga", 0.333, 0.1672, 0.6086], ["Ga", 0.4889, 0.5039, 0.6128], ["Ga", 0.6684, 0.8339, 0.6101], ["Ga", 0.4958, 0.9957, 0.6043], ["Ga", 0.6648, 0.3403, 0.612], ["Ga", 0.8295, 0.6623, 0.6116], ["Ga", 0.8349, 0.1644, 0.6085], ["N", 0.1647, 0.6681, 0.5947], ["N", 0.3292, 0.9953, 0.5954], ["N", 0.1659, 0.1642, 0.5941], ["N", 0.3251, 0.4991, 0.5959], ["N", 0.5034, 0.8342, 0.5947], ["N", 0.5012, 0.3414, 0.597], ["N", 0.6626, 0.6634, 0.5973], ["N", 0.832, 0.9992, 0.5946], ["N", 0.6651, 0.1691, 0.5984], ["N", 0.8331, 0.4991, 0.5961], ["N", 0.9931, 0.8274, 0.5954], ["N", 0.9993, 0.3304, 0.5951], ["Ga", 0.1668, 0.667, 0.5531], ["Ga", 0.3311, 0.9989, 0.5527], ["Ga", 0.1667, 0.1671, 0.5526], ["Ga", 0.3323, 0.4996, 0.5538], ["Ga", 0.5005, 0.8319, 0.5526], ["Ga", 0.5009, 0.336, 0.5542], ["Ga", 0.6659, 0.6653, 0.5544], ["Ga", 0.8328, 0.9994, 0.5528], ["Ga", 0.6677, 0.1688, 0.5534], ["Ga", 0.8336, 0.5006, 0.5538], ["Ga", 0.9986, 0.8315, 0.5532], ["Ga", 0.0012, 0.3336, 0.5531], ["N", 0.0, 0.5, 0.5393], ["N", 0.1667, 0.8333, 0.5393], ["N", 0.0, 0.0, 0.5393], ["N", 0.1667, 0.3333, 0.5393], ["N", 0.3333, 0.6667, 0.5393], ["N", 0.3333, 0.1667, 0.5393], ["N", 0.5, 0.5, 0.5393], ["N", 0.6667, 0.8333, 0.5393], ["N", 0.5, 0.0, 0.5393], ["N", 0.6667, 0.3333, 0.5393], ["N", 0.8333, 0.6667, 0.5393], ["N", 0.8333, 0.1667, 0.5393], ["Ga", 0.0, 0.5, 0.4967], ["Ga", 0.1667, 0.8333, 0.4967], ["Ga", 0.0, 0.0, 0.4967], ["Ga", 0.1667, 0.3333, 0.4967], ["Ga", 0.3333, 0.6667, 0.4967], ["Ga", 0.3333, 0.1667, 0.4967], ["Ga", 0.5, 0.5, 0.4967], ["Ga", 0.6667, 0.8333, 0.4967], ["Ga", 0.5, 0.0, 0.4967], ["Ga", 0.6667, 0.3333, 0.4967], ["Ga", 0.8333, 0.6667, 0.4967], ["Ga", 0.8333, 0.1667, 0.4967], ["N", 0.1667, 0.6667, 0.4828], ["N", 0.3333, 1.0, 0.4828], ["N", 0.1667, 0.1667, 0.4828], ["N", 0.3333, 0.5, 0.4828], ["N", 0.5, 0.8333, 0.4828], ["N", 0.5, 0.3333, 0.4828], ["N", 0.6667, 0.6667, 0.4828], ["N", 0.8333, 1.0, 0.4828], ["N", 0.6667, 0.1667, 0.4828], ["N", 0.8333, 0.5, 0.4828], ["N", 0.0, 0.8333, 0.4828], ["N", 1.0, 0.3333, 0.4828], ["Ga", 0.1667, 0.6667, 0.4403], ["Ga", 0.3333, 1.0, 0.4403], ["Ga", 0.1667, 0.1667, 0.4403], ["Ga", 0.3333, 0.5, 0.4403], ["Ga", 0.5, 0.8333, 0.4403], ["Ga", 0.5, 0.3333, 0.4403], ["Ga", 0.6667, 0.6667, 0.4403], ["Ga", 0.8333, 1.0, 0.4403], ["Ga", 0.6667, 0.1667, 0.4403], ["Ga", 0.8333, 0.5, 0.4403], ["Ga", 0.0, 0.8333, 0.4403], ["Ga", 1.0, 0.3333, 0.4403], ["N", 0.0, 0.5, 0.4264], ["N", 0.1667, 0.8333, 0.4264], ["N", 0.0, 0.0, 0.4264], ["N", 0.1667, 0.3333, 0.4264], ["N", 0.3333, 0.6667, 0.4264], ["N", 0.3333, 0.1667, 0.4264], ["N", 0.5, 0.5, 0.4264], ["N", 0.6667, 0.8333, 0.4264], ["N", 0.5, 0.0, 0.4264], ["N", 0.6667, 0.3333, 0.4264], ["N", 0.8333, 0.6667, 0.4264], ["N", 0.8333, 0.1667, 0.4264], ["Ga", 0.0, 0.5, 0.3839], ["Ga", 0.1667, 0.8333, 0.3839], ["Ga", 0.0, 0.0, 0.3839], ["Ga", 0.1667, 0.3333, 0.3839], ["Ga", 0.3333, 0.6667, 0.3839], ["Ga", 0.3333, 0.1667, 0.3839], ["Ga", 0.5, 0.5, 0.3839], ["Ga", 0.6667, 0.8333, 0.3839], ["Ga", 0.5, 0.0, 0.3839], ["Ga", 0.6667, 0.3333, 0.3839], ["Ga", 0.8333, 0.6667, 0.3839], ["Ga", 0.8333, 0.1667, 0.3839], ["N", 0.1667, 0.6667, 0.37], ["N", 0.3333, 1.0, 0.37], ["N", 0.1667, 0.1667, 0.37], ["N", 0.3333, 0.5, 0.37], ["N", 0.5, 0.8333, 0.37], ["N", 0.5, 0.3333, 0.37], ["N", 0.6667, 0.6667, 0.37], ["N", 0.8333, 1.0, 0.37], ["N", 0.6667, 0.1667, 0.37], ["N", 0.8333, 0.5, 0.37], ["N", 0.0, 0.8333, 0.37], ["N", 1.0, 0.3333, 0.37], ["H", 0.3333, 1.0, 0.3478], ["H", 0.1667, 0.1667, 0.3478], ["H", 0.3333, 0.5, 0.3478], ["H", 0.5, 0.8333, 0.3478], ["H", 0.6667, 0.6667, 0.3478], ["H", 0.6667, 0.1667, 0.3478], ["H", 0.8333, 0.5, 0.3478], ["H", 0.0, 0.8333, 0.3478], ["H", 1.0, 0.3333, 0.3478], ["Ga", 0.0068, 0.5023, 0.0006], ["Ga", 0.1678, 0.8332, 0.0021], ["Ga", 0.0056, 0.0007, 0.9996], ["Ga", 0.1708, 0.3379, 0.9987], ["Ga", 0.3365, 0.6684, 0.0003], ["Ga", 0.3358, 0.1711, 0.9979], ["Ga", 0.5054, 0.4987, 0.0007], ["Ga", 0.6691, 0.8365, 0.0069], ["Ga", 0.4963, 0.0017, 0.9996], ["Ga", 0.6675, 0.3284, 0.9971], ["Ga", 0.8391, 0.6702, 0.0001], ["Ga", 0.8337, 0.1687, 0.9989], ["N", 0.1697, 0.6692, 0.0157], ["N", 0.3313, 0.0041, 0.0143], ["N", 0.1693, 0.1713, 0.0127], ["N", 0.3389, 0.5005, 0.0141], ["N", 0.5027, 0.8375, 0.0143], ["N", 0.5057, 0.3323, 0.0138], ["N", 0.6711, 0.6692, 0.014], ["N", 0.8384, 0.003, 0.0132], ["N", 0.6659, 0.1645, 0.0138], ["N", 0.8341, 0.4988, 0.0119], ["N", 0.0012, 0.8336, 0.0154], ["N", 0.0024, 0.3314, 0.0139], ["Ga", 0.1666, 0.667, 0.057], ["Ga", 0.3328, 0.0013, 0.0562], ["Ga", 0.1681, 0.1682, 0.0555], ["Ga", 0.3335, 0.4995, 0.0561], ["Ga", 0.4983, 0.834, 0.057], ["Ga", 0.5009, 0.332, 0.0558], ["Ga", 0.6671, 0.6653, 0.0571], ["Ga", 0.8362, 0.0028, 0.0566], ["Ga", 0.6663, 0.1667, 0.0558], ["Ga", 0.8329, 0.4988, 0.0554], ["Ga", 0.0004, 0.8334, 0.0569], ["Ga", 0.0009, 0.333, 0.056], ["N", 0.0, 0.5, 0.0703], ["N", 0.1667, 0.8333, 0.0703], ["N", 0.0, 0.0, 0.0703], ["N", 0.1667, 0.3333, 0.0703], ["N", 0.3333, 0.6667, 0.0703], ["N", 0.3333, 0.1667, 0.0703], ["N", 0.5, 0.5, 0.0703], ["N", 0.6667, 0.8333, 0.0703], ["N", 0.5, 0.0, 0.0703], ["N", 0.6667, 0.3333, 0.0703], ["N", 0.8333, 0.6667, 0.0703], ["N", 0.8333, 0.1667, 0.0703], ["Ga", 0.0, 0.5, 0.1129], ["Ga", 0.1667, 0.8333, 0.1129], ["Ga", 0.0, 0.0, 0.1129], ["Ga", 0.1667, 0.3333, 0.1129], ["Ga", 0.3333, 0.6667, 0.1129], ["Ga", 0.3333, 0.1667, 0.1129], ["Ga", 0.5, 0.5, 0.1129], ["Ga", 0.6667, 0.8333, 0.1129], ["Ga", 0.5, 0.0, 0.1129], ["Ga", 0.6667, 0.3333, 0.1129], ["Ga", 0.8333, 0.6667, 0.1129], ["Ga", 0.8333, 0.1667, 0.1129], ["N", 0.1667, 0.6667, 0.1268], ["N", 0.3333, 1.0, 0.1268], ["N", 0.1667, 0.1667, 0.1268], ["N", 0.3333, 0.5, 0.1268], ["N", 0.5, 0.8333, 0.1268], ["N", 0.5, 0.3333, 0.1268], ["N", 0.6667, 0.6667, 0.1268], ["N", 0.8333, 1.0, 0.1268], ["N", 0.6667, 0.1667, 0.1268], ["N", 0.8333, 0.5, 0.1268], ["N", 0.0, 0.8333, 0.1268], ["N", 1.0, 0.3333, 0.1268], ["Ga", 0.1667, 0.6667, 0.1693], ["Ga", 0.3333, 1.0, 0.1693], ["Ga", 0.1667, 0.1667, 0.1693], ["Ga", 0.3333, 0.5, 0.1693], ["Ga", 0.5, 0.8333, 0.1693], ["Ga", 0.5, 0.3333, 0.1693], ["Ga", 0.6667, 0.6667, 0.1693], ["Ga", 0.8333, 1.0, 0.1693], ["Ga", 0.6667, 0.1667, 0.1693], ["Ga", 0.8333, 0.5, 0.1693], ["Ga", 0.0, 0.8333, 0.1693], ["Ga", 1.0, 0.3333, 0.1693], ["N", 0.0, 0.5, 0.1832], ["N", 0.1667, 0.8333, 0.1832], ["N", 0.0, 0.0, 0.1832], ["N", 0.1667, 0.3333, 0.1832], ["N", 0.3333, 0.6667, 0.1832], ["N", 0.3333, 0.1667, 0.1832], ["N", 0.5, 0.5, 0.1832], ["N", 0.6667, 0.8333, 0.1832], ["N", 0.5, 0.0, 0.1832], ["N", 0.6667, 0.3333, 0.1832], ["N", 0.8333, 0.6667, 0.1832], ["N", 0.8333, 0.1667, 0.1832], ["Ga", 0.0, 0.5, 0.2257], ["Ga", 0.1667, 0.8333, 0.2257], ["Ga", 0.0, 0.0, 0.2257], ["Ga", 0.1667, 0.3333, 0.2257], ["Ga", 0.3333, 0.6667, 0.2257], ["Ga", 0.3333, 0.1667, 0.2257], ["Ga", 0.5, 0.5, 0.2257], ["Ga", 0.6667, 0.8333, 0.2257], ["Ga", 0.5, 0.0, 0.2257], ["Ga", 0.6667, 0.3333, 0.2257], ["Ga", 0.8333, 0.6667, 0.2257], ["Ga", 0.8333, 0.1667, 0.2257], ["N", 0.1667, 0.6667, 0.2396], ["N", 0.3333, 1.0, 0.2396], ["N", 0.1667, 0.1667, 0.2396], ["N", 0.3333, 0.5, 0.2396], ["N", 0.5, 0.8333, 0.2396], ["N", 0.5, 0.3333, 0.2396], ["N", 0.6667, 0.6667, 0.2396], ["N", 0.8333, 1.0, 0.2396], ["N", 0.6667, 0.1667, 0.2396], ["N", 0.8333, 0.5, 0.2396], ["N", 0.0, 0.8333, 0.2396], ["N", 1.0, 0.3333, 0.2396], ["H", 0.3333, 1.0, 0.2618], ["H", 0.1667, 0.1667, 0.2618], ["H", 0.3333, 0.5, 0.2618], ["H", 0.5, 0.8333, 0.2618], ["H", 0.6667, 0.6667, 0.2618], ["H", 0.6667, 0.1667, 0.2618], ["H", 0.8333, 0.5, 0.2618], ["H", 0.0, 0.8333, 0.2618], ["H", 1.0, 0.3333, 0.2618], ["O", 0.9894, 0.9954, 0.647], ["O", 0.8082, 0.2058, 0.7556], ["N", 0.6362, 0.1314, 0.9131], ["O", 0.1422, 0.8193, 0.9615], ["O", 0.7053, 0.9759, 0.6997], ["Si", 0.4624, 0.5042, 0.7836], ["Si", 0.6705, 0.1093, 0.8372], ["Sc", 0.3113, 0.8173, 0.9384], ["O", 0.2772, 0.343, 0.7112], ["O", 0.8714, 0.1704, 0.6491], ["O", 0.1091, 0.1309, 0.8582], ["O", 0.443, 0.9835, 0.9615], ["Sc", 0.7199, 0.042, 0.7831], ["Si", 0.6869, 0.5083, 0.8284], ["N", 0.0137, 0.7056, 0.7999], ["O", 0.0395, 0.4929, 0.9626], ["O", 0.3131, 0.068, 0.7622], ["Sc", 0.4059, 0.6943, 0.7549], ["O", 0.7761, 0.4475, 0.8102], ["O", 0.214, 0.491, 0.7466], ["O", 0.8719, 0.5034, 0.6932], ["O", 0.494, 0.5743, 0.912], ["Si", 0.2584, 0.1599, 0.7795], ["O", 0.8802, 0.3567, 0.9183], ["O", 0.4751, 0.0202, 0.7237], ["O", 0.2433, 0.1049, 0.8123], ["O", 0.3419, 0.3669, 0.8598], ["O", 0.7826, 0.5576, 0.9001], ["O", 0.9286, 0.9001, 0.8003], ["O", 0.0216, 0.5623, 0.8742], ["Sc", 0.8117, 0.3836, 0.7391], ["Si", 0.9398, 0.5288, 0.8008], ["Sc", 0.1506, 0.4472, 0.7904], ["O", 0.1103, 0.7532, 0.7066], ["Sc", 0.4789, 0.3908, 0.728], ["O", 0.1191, 0.8017, 0.649], ["O", 0.6433, 0.5131, 0.6985], ["Sc", 0.2716, 0.9468, 0.7243], ["Si", 0.1456, 0.5258, 0.88], ["O", 0.805, 0.8048, 0.6962], ["Si", 0.9937, 0.1362, 0.6605], ["O", 0.7734, 0.0582, 0.8235], ["Sc", 0.0408, 0.6991, 0.752], ["O", 0.3801, 0.9565, 0.9048], ["Si", 0.5717, 0.7236, 0.8942], ["O", 0.6009, 0.2986, 0.7431], ["Sc", 0.8731, 0.3407, 0.6736], ["O", 0.2705, 0.6434, 0.8599], ["O", 0.0273, 0.837, 0.9136], ["Si", 0.1746, 0.2965, 0.8509], ["Sc", 0.268, 0.1961, 0.6795], ["O", 0.0541, 0.5102, 0.8198], ["Si", 0.1833, 0.4201, 0.7147], ["O", 0.8356, 0.9749, 0.7555], ["Sc", 0.4021, 0.9541, 0.7854], ["Si", 0.0134, 0.8401, 0.9477], ["O", 0.1724, 0.0083, 0.6965], ["Si", 0.9491, 0.7897, 0.8204], ["O", 0.9856, 0.852, 0.7469], ["O", 0.6649, 0.2892, 0.957], ["N", 0.3704, 0.5834, 0.7953], ["O", 0.4421, 0.52, 0.6513], ["Sc", 0.1538, 0.6628, 0.671], ["O", 0.8593, 0.7046, 0.9597], ["O", 0.3253, 0.829, 0.819], ["O", 0.8207, 0.6474, 0.6524], ["Si", 0.4018, 0.6238, 0.6691], ["Sc", 0.6888, 0.6028, 0.9298], ["O", 0.5412, 0.4958, 0.9618], ["Sc", 0.8172, 0.4034, 0.8833], ["O", 0.1426, 0.2697, 0.6493], ["O", 0.559, 0.985, 0.86], ["O", 0.3474, 0.1628, 0.6464], ["N", 0.5383, 0.5816, 0.7512], ["O", 0.1041, 0.118, 0.7667], ["Sc", 0.0102, 0.8488, 0.6797], ["N", 0.8084, 0.6696, 0.8399], ["O", 0.7496, 0.2545, 0.8538], ["Si", 0.7612, 0.2328, 0.9372], ["O", 0.7013, 0.3721, 0.6522], ["Sc", 0.7418, 0.679, 0.7326], ["O", 0.6841, 0.8489, 0.6488], ["O", 0.7127, 0.231, 0.7029], ["O", 0.4569, 0.3006, 0.9048], ["O", 0.2594, 0.5504, 0.6913], ["O", 0.5538, 0.7135, 0.8598], ["Si", 0.9662, 0.9606, 0.7673], ["Sc", 0.1468, 0.7186, 0.8389], ["Si", 0.184, 0.5188, 0.9487], ["O", 0.0024, 0.1184, 0.6944], ["O", 0.1929, 0.554, 0.914], ["O", 0.0129, 0.3496, 0.7078], ["O", 0.3647, 0.3294, 0.7734], ["Sc", 0.4695, 0.1434, 0.9322], ["O", 0.5695, 0.5059, 0.8074], ["Sc", 0.3788, 0.3821, 0.9359], ["O", 0.0192, 0.4894, 0.6478], ["Si", 0.7497, 0.5108, 0.6741], ["O", 0.8158, 0.1585, 0.9599], ["O", 0.7356, 0.7738, 0.9038], ["Si", 0.5568, 0.1835, 0.7163], ["Si", 0.6846, 0.8393, 0.6835], ["O", 0.0208, 0.9784, 0.9611], ["O", 0.2051, 0.3812, 0.957], ["O", 0.8295, 0.5766, 0.7459], ["Si", 0.4379, 0.2994, 0.8693], ["O", 0.5802, 0.0979, 0.8072], ["N", 0.0781, 0.8749, 0.8473], ["Si", 0.5366, 0.9829, 0.895], ["O", 0.2656, 0.7937, 0.7549], ["O", 0.1532, 0.3143, 0.8171], ["Sc", 0.8891, 0.7512, 0.8816], ["O", 0.528, 0.8369, 0.9073], ["Si", 0.1904, 0.0516, 0.8457], ["Sc", 0.4347, 0.7306, 0.831], ["O", 0.5284, 0.8702, 0.7761], ["O", 0.9785, 0.4876, 0.7689], ["O", 0.5264, 0.7116, 0.6932], ["N", 0.3431, 0.713, 0.6494], ["O", 0.4442, 0.2209, 0.7013], ["O", 0.5942, 0.3929, 0.8545], ["N", 0.3245, 0.6666, 0.9608], ["Sc", 0.8562, 0.117, 0.7222], ["O", 0.3544, 0.2075, 0.9585], ["O", 0.347, 0.1315, 0.8614], ["O", 0.1111, 0.3687, 0.8722]]}, "definitions": "The barrier for holes is the channel's valence edge less the insulator's, and that for electrons is the insulator's conduction edge less the channel's. By our own rule, the glass's valence edge passes over one filled level for every 20 anions, which in oxides usually puts it 0.2 to 0.7 eV under the highest, and with nitrogen can put it further. Its conduction edge passes over up to as many empty levels that are spread over fewer than ten atoms.", "run_times": ["r²SCAN and HSE06 on the channel's crystal (4 atoms): 11 s on 16 vCPUs (Intel Xeon).", "melt, quench and vibrations of the glass with PET-MAD, 6 runs (112 atoms): 2,454 to 2,756 s each on 4 vCPUs (AMD EPYC).", "r²SCAN relaxation of the glass in the DFT code, 6 runs (112 atoms): 258 to 457 s each on 16 vCPUs (Intel Xeon).", "levels of the glass in the DFT code, once with HSE06 and twice with dielectric-dependent PBE0, 6 runs (112 atoms): 338 to 766 s each on 16 vCPUs (Intel Xeon).", "melt and quench of the insulator on the channel with PET-MAD, 10 runs (294 atoms): 1,019 to 3,264 s each on 16 vCPUs (AMD EPYC, Intel Xeon).", "r²SCAN relaxation of the stack in the DFT code, 10 runs (384 atoms): 346 to 936 s each on 16 vCPUs (Intel Xeon)."]}